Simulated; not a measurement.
{"formula": "ScB2", "space_group": "P6/mmm", "property": "the elastic constants, and the bulk, shear and Young's moduli", "method": {"name": "small strains, starting from the crystal as relaxed in LAK", "program": "VASP 6.6.1", "run_in": "LAK", "as_run": ["VASP strained the relaxed crystal, in LAK."], "in_general": "The cell is strained slightly along each independent direction, its atoms are relaxed, and the elastic constants are read from the stresses, in the ground state's own method and magnetic order. The moduli are Hill's means for a dense polycrystal at 0 K. They say how a perfect crystal gives at first, and nothing of when it yields or breaks. Our DFT code, VASP or ABINIT gives the forces and stresses, and our own scripts fit the constants to them. Outside our DFT code they also relax the atoms, and they correct VASP's stress for its cutoff."}, "notes": ["VASP strained the relaxed crystal, in LAK."], "values": {"bulk_modulus_in_GPa": 200, "shear_modulus_in_GPa": 210, "Young's_modulus_in_GPa": 467}, "structure": {"cell": {"a": 3.151, "c": 3.54}, "sites": [["Sc", "1a", 0, 0, 0], ["B", "2d", "1/3", "2/3", 0.5]], "relaxed_in": "LAK", "starting_structure": "a measured one from the Crystallography Open Database"}, "notes_on_the_results": {"notes": ["Elastic constants in GPa (atoms relaxed under strains of about 2%, x along a and y in the plane of a and b): C₁₁ = 526, C₁₂ = 46.3, C₁₃ = 64.4, C₃₃ = 404, C₄₄ = 196.", "A polycrystal, by Hill's mean: bulk modulus 200 GPa, shear modulus 210 GPa, Young's modulus 467 GPa, Poisson's ratio 0.11."]}, "run_times": {"this_calculation": ["The learned potential PET-OMat, finite-difference Hessian to precondition DFT's relaxation, 4 runs (3 atoms): 1 to 12 s each on 4 vCPUs (AMD EPYC), summing to 26 s.", "VASP, LAK relaxation in a fixed cell for the elastic constants, 4 runs (3 atoms, 11,109 k-points): from 52 s (1 step) to 8.8 min (3 steps) on 16 vCPUs (AMD EPYC), summing to 19 min.", "Together these used 5.0 vCPU-hours."]}}